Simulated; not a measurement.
{"series": "Ions by the loss of X from InX3, in the gas", "what_changes": "the ligand X", "about": "These values are gathered from the members' own records, and the series may have further members that aren't given here. A pair of members is compared in the methods that have both. The methods disagree on it if two put it in opposite orders, each by more than any stated margin, and it's otherwise too close to tell if one is within that margin. Signs are counted likewise. A percentage is null where the mean size is within the margin. Agreement between methods doesn't show that they're right.", "quantities": [{"quantity": "the threshold at 0 K of dissociative attachment, with the electron on what is lost, in eV", "methods_and_checks": ["A threshold is the least energy that an electron has to bring for the parts at rest, with no barrier or resonance calculated, and a negative one means that the step gives out energy. Single points in PySCF, in a triple-zeta basis with diffuse functions (quadruple zeta for CCSD(T)), on ωB97X-D3(BJ) structures, with a shared spin–orbit shift and, unless the value is vertical, zero-point energy. A member may never have been made. Each ion has the lowest form that any start reached. Other isomers weren't searched for, and may lie lower. Thresholds of attachment aren't checked against measurements."], "members": [{"member": "e⁻ + InCp3 → InCp2 + Cp⁻ (X = Cp)", "ωB97M-V": 0.32, "PBE0-D3(BJ)": 0.28, "r²SCAN-D4": 0.22, "B2GP-PLYP-D3(BJ)": 0.38}, {"member": "e⁻ + In(allyl)3 → In(allyl)2 + allyl⁻ (X = allyl, allyl)", "ωB97M-V": 1.43, "PBE0-D3(BJ)": 1.33, "r²SCAN-D4": 1.18, "B2GP-PLYP-D3(BJ)": 1.44}, {"member": "e⁻ + InH3 → InH2 + H⁻ (X = H)", "ωB97M-V": 2.3, "PBE0-D3(BJ)": 2.33, "r²SCAN-D4": 2.25, "B2GP-PLYP-D3(BJ)": 2.44, "CCSD(T)": 2.32}, {"member": "e⁻ + InMe3 → InMe2 + CH3⁻ (X = Me)", "ωB97M-V": 2.68, "PBE0-D3(BJ)": 2.67, "r²SCAN-D4": 2.55, "B2GP-PLYP-D3(BJ)": 2.67, "CCSD(T)": 2.66}, {"member": "e⁻ + InEt3 → InEt2 + C2H5⁻ (X = Et)", "ωB97M-V": 2.71, "PBE0-D3(BJ)": 2.69, "r²SCAN-D4": 2.56, "B2GP-PLYP-D3(BJ)": 2.73, "CCSD(T)": 2.7}, {"member": "e⁻ + In(iPr)3 → In(iPr)2 + iPr⁻ (X = iPr, isopropyl)", "ωB97M-V": 2.52, "PBE0-D3(BJ)": 2.45, "r²SCAN-D4": 2.27, "B2GP-PLYP-D3(BJ)": 2.53}, {"member": "e⁻ + In(tBu)3 → In(tBu)2 + tBu⁻ (X = tBu, tert-butyl)", "ωB97M-V": 2.25, "PBE0-D3(BJ)": 2.13, "r²SCAN-D4": 1.91, "B2GP-PLYP-D3(BJ)": 2.23}, {"member": "e⁻ + In(CF3)3 → In(CF3)2 + CF3⁻ (X = CF3, trifluoromethyl)", "ωB97M-V": 0.7, "PBE0-D3(BJ)": 0.78, "r²SCAN-D4": 0.67, "B2GP-PLYP-D3(BJ)": 0.72}, {"member": "e⁻ + In(vinyl)3 → In(vinyl)2 + C2H3⁻ (X = vinyl, vinyl)", "ωB97M-V": 2.42, "PBE0-D3(BJ)": 2.45, "r²SCAN-D4": 2.32, "B2GP-PLYP-D3(BJ)": 2.49, "CCSD(T)": 2.47}, {"member": "e⁻ + In(SiH3)3 → In(SiH3)2 + SiH3⁻ (X = SiH3, silyl)", "ωB97M-V": 1.19, "PBE0-D3(BJ)": 1.22, "r²SCAN-D4": 1.13, "B2GP-PLYP-D3(BJ)": 1.34, "CCSD(T)": 1.22}, {"member": "e⁻ + InF3 → InF2 + F⁻ (X = F)", "ωB97M-V": 1.02, "PBE0-D3(BJ)": 0.96, "r²SCAN-D4": 0.99, "B2GP-PLYP-D3(BJ)": 0.95, "CCSD(T)": 1.09}, {"member": "e⁻ + InCl3 → InCl2 + Cl⁻ (X = Cl)", "ωB97M-V": 0.1, "PBE0-D3(BJ)": 0.07, "r²SCAN-D4": 0.03, "B2GP-PLYP-D3(BJ)": 0.08, "CCSD(T)": 0.15}, {"member": "e⁻ + InBr3 → InBr2 + Br⁻ (X = Br)", "ωB97M-V": -0.13, "PBE0-D3(BJ)": -0.16, "r²SCAN-D4": -0.21, "B2GP-PLYP-D3(BJ)": -0.12, "CCSD(T)": -0.11}, {"member": "e⁻ + InI3 → InI2 + I⁻ (X = I)", "ωB97M-V": -0.43, "PBE0-D3(BJ)": -0.43, "r²SCAN-D4": -0.51, "B2GP-PLYP-D3(BJ)": -0.35, "CCSD(T)": -0.41}, {"member": "e⁻ + In(NCO)3 → In(NCO)2 + NCO⁻ (X = NCO, isocyanato)", "ωB97M-V": 0.05, "PBE0-D3(BJ)": 0.02, "r²SCAN-D4": -0.05, "B2GP-PLYP-D3(BJ)": 0.02}, {"member": "e⁻ + In(NH2)3 → In(NH2)2 + NH2⁻ (X = NH2, amido)", "ωB97M-V": 2.4, "PBE0-D3(BJ)": 2.35, "r²SCAN-D4": 2.22, "B2GP-PLYP-D3(BJ)": 2.36, "CCSD(T)": 2.37}, {"member": "e⁻ + In(NHMe)3 → In(NHMe)2 + NHMe⁻ (X = NHMe, methylamido)", "ωB97M-V": 2.31, "PBE0-D3(BJ)": 2.22, "r²SCAN-D4": 2.04, "B2GP-PLYP-D3(BJ)": 2.29, "CCSD(T)": 2.3}, {"member": "e⁻ + In(NMe2)3 → In(NMe2)2 + NMe2⁻ (X = NMe2, dimethylamido)", "ωB97M-V": 1.9, "PBE0-D3(BJ)": 1.74, "r²SCAN-D4": 1.49, "B2GP-PLYP-D3(BJ)": 1.88}, {"member": "e⁻ + In(NEtMe)3 → In(NEtMe)2 + NEtMe⁻ (X = NEtMe, ethylmethylamido)", "ωB97M-V": 1.81, "PBE0-D3(BJ)": 1.65, "r²SCAN-D4": 1.41, "B2GP-PLYP-D3(BJ)": 1.78}, {"member": "e⁻ + In(OH)3 → In(OH)2 + OH⁻ (X = OH, hydroxo)", "ωB97M-V": 1.82, "PBE0-D3(BJ)": 1.76, "r²SCAN-D4": 1.7, "B2GP-PLYP-D3(BJ)": 1.75, "CCSD(T)": 1.83}, {"member": "e⁻ + In(OMe)3 → In(OMe)2 + OCH3⁻ (X = OMe, methoxo)", "ωB97M-V": 1.33, "PBE0-D3(BJ)": 1.19, "r²SCAN-D4": 1.11, "B2GP-PLYP-D3(BJ)": 1.33, "CCSD(T)": 1.43}, {"member": "e⁻ + In(OEt)3 → In(OEt)2 + OEt⁻ (X = OEt, ethoxo)", "ωB97M-V": 1.37, "PBE0-D3(BJ)": 1.21, "r²SCAN-D4": 1.12, "B2GP-PLYP-D3(BJ)": 1.35}, {"member": "e⁻ + In(OiPr)3 → In(OiPr)2 + OiPr⁻ (X = OiPr, isopropoxo)", "ωB97M-V": 1.4, "PBE0-D3(BJ)": 1.24, "r²SCAN-D4": 1.15, "B2GP-PLYP-D3(BJ)": 1.39}, {"member": "e⁻ + In(SH)3 → In(SH)2 + SH⁻ (X = SH, sulfanyl)", "ωB97M-V": 0.82, "PBE0-D3(BJ)": 0.81, "r²SCAN-D4": 0.73, "B2GP-PLYP-D3(BJ)": 0.83, "CCSD(T)": 0.82}, {"member": "e⁻ + In(O2CH)3 → In(O2CH)2 + O2CH⁻ (X = O2CH, formato)", "ωB97M-V": 0.72, "PBE0-D3(BJ)": 0.59, "r²SCAN-D4": 0.64, "B2GP-PLYP-D3(BJ)": 0.69}, {"member": "e⁻ + In(OAc)3 → In(OAc)2 + OAc⁻ (X = OAc, acetato)", "ωB97M-V": 1.0, "PBE0-D3(BJ)": 0.88, "r²SCAN-D4": 0.91, "B2GP-PLYP-D3(BJ)": 0.97}, {"member": "e⁻ + In(acac)3 → In(acac)2 + acac⁻ (X = acac, acetylacetonato)", "ωB97M-V": 1.15, "PBE0-D3(BJ)": 1.04, "r²SCAN-D4": 1.06, "B2GP-PLYP-D3(BJ)": 1.2}], "agreement": {"margin": 0.05, "all methods": {"on_each_member's_sign": {"agree": 25, "disagree": 0, "too_close_to_tell": 2}, "on_each_pair's_order": {"agree": 326, "disagree": 2, "too_close_to_tell": 23}}, "PBE0-D3(BJ) against ωB97M-V": {"on_each_member's_sign": {"agree": 26, "disagree": 0, "too_close_to_tell": 1}, "on_each_pair's_order": {"agree": 331, "disagree": 0, "too_close_to_tell": 20}, "mean_difference": -0.0626, "mean_absolute_difference_as_percent_of_the_mean_size": 5.3, "mean_absolute_difference_in_changes_between_members_as_percent_of_their_mean_size": 7.5}, "r²SCAN-D4 against ωB97M-V": {"on_each_member's_sign": {"agree": 25, "disagree": 0, "too_close_to_tell": 2}, "on_each_pair's_order": {"agree": 328, "disagree": 1, "too_close_to_tell": 22}, "mean_difference": -0.158, "mean_absolute_difference_as_percent_of_the_mean_size": 11.2, "mean_absolute_difference_in_changes_between_members_as_percent_of_their_mean_size": 11.3}, "B2GP-PLYP-D3(BJ) against ωB97M-V": {"on_each_member's_sign": {"agree": 26, "disagree": 0, "too_close_to_tell": 1}, "on_each_pair's_order": {"agree": 333, "disagree": 1, "too_close_to_tell": 17}, "mean_difference": 0.00778, "mean_absolute_difference_as_percent_of_the_mean_size": 2.7, "mean_absolute_difference_in_changes_between_members_as_percent_of_their_mean_size": 5.5}, "CCSD(T) against ωB97M-V": {"on_each_member's_sign": {"agree": 14, "disagree": 0}, "on_each_pair's_order": {"agree": 87, "disagree": 0, "too_close_to_tell": 4}, "mean_difference": 0.0214, "mean_absolute_difference_as_percent_of_the_mean_size": 2.0, "mean_absolute_difference_in_changes_between_members_as_percent_of_their_mean_size": 3.4}}}, {"quantity": "the threshold at 0 K of dissociative ionisation, in eV", "methods_and_checks": ["A threshold is the least energy that an electron has to bring for the parts at rest, with no barrier or resonance calculated, and a negative one means that the step gives out energy. Single points in PySCF, in a triple-zeta basis with diffuse functions (quadruple zeta for CCSD(T)), on ωB97X-D3(BJ) structures, with a shared spin–orbit shift and, unless the value is vertical, zero-point energy. A member may never have been made. Each ion has the lowest form that any start reached. Other isomers weren't searched for, and may lie lower. The check that follows covers only the members that are marked as within it. On 16 measured thresholds of dissociative ionisation (of halomethanes, three hydrides and three carbonyls), ωB97M-V is off by a mean of 0.25 eV (2.1%), which passes the limit of 3% that was set beforehand, as do its trends."], "members": [{"member": "e⁻ + InCp3 → InCp2⁺ (rearranged) + Cp + 2 e⁻ (X = Cp)", "note": "InCp2⁺ has 1 stretched or broken In–C bond (3.53 Å). So this value isn't comparable with an intact ion's.", "ωB97M-V": 8.24, "PBE0-D3(BJ)": 8.24, "r²SCAN-D4": 8.28, "B2GP-PLYP-D3(BJ)": 8.42}, {"member": "e⁻ + In(allyl)3 → In(allyl)2⁺ + allyl + 2 e⁻ (X = allyl, allyl)", "ωB97M-V": 7.89, "PBE0-D3(BJ)": 7.76, "r²SCAN-D4": 7.66, "B2GP-PLYP-D3(BJ)": 7.87}, {"member": "e⁻ + InH3 → InH2⁺ + H + 2 e⁻ (X = H)", "ωB97M-V": 9.72, "PBE0-D3(BJ)": 9.62, "r²SCAN-D4": 9.72, "B2GP-PLYP-D3(BJ)": 9.6, "CCSD(T)": 9.72}, {"member": "e⁻ + InMe3 → InMe2⁺ + CH3 + 2 e⁻ (X = Me)", "ωB97M-V": 8.55, "PBE0-D3(BJ)": 8.41, "r²SCAN-D4": 8.31, "B2GP-PLYP-D3(BJ)": 8.41, "CCSD(T)": 8.57}, {"member": "e⁻ + InEt3 → InEt2⁺ + C2H5 + 2 e⁻ (X = Et)", "ωB97M-V": 8.15, "PBE0-D3(BJ)": 7.95, "r²SCAN-D4": 7.85, "B2GP-PLYP-D3(BJ)": 8.01, "CCSD(T)": 8.18}, {"member": "e⁻ + In(iPr)3 → In(iPr)2⁺ + iPr + 2 e⁻ (X = iPr, isopropyl)", "ωB97M-V": 7.81, "PBE0-D3(BJ)": 7.58, "r²SCAN-D4": 7.45, "B2GP-PLYP-D3(BJ)": 7.69}, {"member": "e⁻ + In(tBu)3 → In(tBu)2⁺ + tBu + 2 e⁻ (X = tBu, tert-butyl)", "ωB97M-V": 7.64, "PBE0-D3(BJ)": 7.35, "r²SCAN-D4": 7.22, "B2GP-PLYP-D3(BJ)": 7.52}, {"member": "e⁻ + In(CF3)3 → In(CF3)2⁺ + CF3 + 2 e⁻ (X = CF3, trifluoromethyl)", "ωB97M-V": 10.18, "PBE0-D3(BJ)": 9.81, "r²SCAN-D4": 9.74, "B2GP-PLYP-D3(BJ)": 10.0}, {"member": "e⁻ + In(vinyl)3 → In(vinyl)2⁺ + C2H3 + 2 e⁻ (X = vinyl, vinyl)", "ωB97M-V": 9.06, "PBE0-D3(BJ)": 8.88, "r²SCAN-D4": 8.78, "B2GP-PLYP-D3(BJ)": 8.99, "CCSD(T)": 9.12}, {"member": "e⁻ + In(SiH3)3 → In(SiH3)2⁺ + SiH3 + 2 e⁻ (X = SiH3, silyl)", "ωB97M-V": 8.65, "PBE0-D3(BJ)": 8.59, "r²SCAN-D4": 8.55, "B2GP-PLYP-D3(BJ)": 8.53, "CCSD(T)": 8.62}, {"member": "e⁻ + InF3 → InF2⁺ + F + 2 e⁻ (X = F)", "ωB97M-V": 13.34, "PBE0-D3(BJ)": 13.22, "r²SCAN-D4": 13.37, "B2GP-PLYP-D3(BJ)": 13.35, "CCSD(T)": 13.44}, {"member": "e⁻ + InCl3 → InCl2⁺ + Cl + 2 e⁻ (X = Cl)", "ωB97M-V": 11.78, "PBE0-D3(BJ)": 11.73, "r²SCAN-D4": 11.84, "B2GP-PLYP-D3(BJ)": 11.72, "CCSD(T)": 11.8}, {"member": "e⁻ + InBr3 → InBr2⁺ + Br + 2 e⁻ (X = Br)", "ωB97M-V": 10.9, "PBE0-D3(BJ)": 10.94, "r²SCAN-D4": 11.05, "B2GP-PLYP-D3(BJ)": 10.92, "CCSD(T)": 10.96}, {"member": "e⁻ + InI3 → InI2⁺ + I + 2 e⁻ (X = I)", "ωB97M-V": 9.89, "PBE0-D3(BJ)": 9.95, "r²SCAN-D4": 9.98, "B2GP-PLYP-D3(BJ)": 9.9, "CCSD(T)": 9.9}, {"member": "e⁻ + In(NCO)3 → In(NCO)2⁺ + NCO + 2 e⁻ (X = NCO, isocyanato)", "ωB97M-V": 11.62, "PBE0-D3(BJ)": 11.56, "r²SCAN-D4": 11.53, "B2GP-PLYP-D3(BJ)": 11.75}, {"member": "e⁻ + In(NH2)3 → In(NH2)2⁺ + NH2 + 2 e⁻ (X = NH2, amido)", "ωB97M-V": 9.71, "PBE0-D3(BJ)": 9.55, "r²SCAN-D4": 9.53, "B2GP-PLYP-D3(BJ)": 9.66, "CCSD(T)": 9.78}, {"member": "e⁻ + In(NHMe)3 → In(NHMe)2⁺ + NHMe + 2 e⁻ (X = NHMe, methylamido)", "ωB97M-V": 9.12, "PBE0-D3(BJ)": 8.94, "r²SCAN-D4": 8.87, "B2GP-PLYP-D3(BJ)": 9.06, "CCSD(T)": 9.2}, {"member": "e⁻ + In(NMe2)3 → In(NMe2)2⁺ + NMe2 + 2 e⁻ (X = NMe2, dimethylamido)", "note": "The methods disagree on the spin of In(NMe2)2⁺: the triplet is lower in r²SCAN-D4, by up to 0.07 eV. The relaxed In(NMe2)2⁺ is taken as the singlet in every method.", "ωB97M-V": 8.74, "PBE0-D3(BJ)": 8.54, "r²SCAN-D4": 8.44, "B2GP-PLYP-D3(BJ)": 8.67}, {"member": "e⁻ + In(NEtMe)3 → In(NEtMe)2⁺ + NEtMe + 2 e⁻ (X = NEtMe, ethylmethylamido)", "note": "In ωB97M-V the form found of In(NEtMe)2⁺ lies 0.19 eV above In(NEtMe) and NEtMe⁺ (rearranged), so it's at best metastable, and a loose complex of those would be lower.", "ωB97M-V": 8.38, "PBE0-D3(BJ)": 8.17, "r²SCAN-D4": 8.07, "B2GP-PLYP-D3(BJ)": 8.34}, {"member": "e⁻ + In(OH)3 → In(OH)2⁺ + OH + 2 e⁻ (X = OH, hydroxo)", "ωB97M-V": 11.21, "PBE0-D3(BJ)": 11.06, "r²SCAN-D4": 11.12, "B2GP-PLYP-D3(BJ)": 11.2, "CCSD(T)": 11.32}, {"member": "e⁻ + In(OMe)3 → In(OMe)2⁺ + OCH3 + 2 e⁻ (X = OMe, methoxo)", "ωB97M-V": 10.22, "PBE0-D3(BJ)": 10.01, "r²SCAN-D4": 10.01, "B2GP-PLYP-D3(BJ)": 10.2, "CCSD(T)": 10.36}, {"member": "e⁻ + In(OiPr)3 → In(OiPr)2⁺ + OiPr + 2 e⁻ (X = OiPr, isopropoxo)", "note": "In ωB97M-V the form found of In(OiPr)2⁺ lies 0.09 eV above In(OiPr) and OiPr⁺ (rearranged), so it's at best metastable, and a loose complex of those would be lower.", "ωB97M-V": 10.0, "PBE0-D3(BJ)": 9.75, "r²SCAN-D4": 9.74, "B2GP-PLYP-D3(BJ)": 10.03}, {"member": "e⁻ + In(SH)3 → In(SH)2⁺ + SH + 2 e⁻ (X = SH, sulfanyl)", "ωB97M-V": 10.22, "PBE0-D3(BJ)": 10.18, "r²SCAN-D4": 10.2, "B2GP-PLYP-D3(BJ)": 10.16, "CCSD(T)": 10.25}, {"member": "e⁻ + In(O2CH)3 → In(O2CH)2⁺ + O2CH + 2 e⁻ (X = O2CH, formato)", "ωB97M-V": 11.66, "PBE0-D3(BJ)": 11.41, "r²SCAN-D4": 11.41, "B2GP-PLYP-D3(BJ)": 11.78}, {"member": "e⁻ + In(OAc)3 → In(OAc)2⁺ + OAc + 2 e⁻ (X = OAc, acetato)", "ωB97M-V": 11.11, "PBE0-D3(BJ)": 10.79, "r²SCAN-D4": 10.76, "B2GP-PLYP-D3(BJ)": 11.05}], "agreement": {"margin": 0.05, "all methods": {"on_each_member's_sign": {"agree": 25, "disagree": 0}, "on_each_pair's_order": {"agree": 282, "disagree": 8, "too_close_to_tell": 10}}, "PBE0-D3(BJ) against ωB97M-V": {"on_each_member's_sign": {"agree": 25, "disagree": 0}, "on_each_pair's_order": {"agree": 290, "disagree": 4, "too_close_to_tell": 6}, "mean_difference": -0.152, "mean_absolute_difference_as_percent_of_the_mean_size": 1.6, "mean_absolute_difference_in_changes_between_members_as_percent_of_their_mean_size": 7.3}, "r²SCAN-D4 against ωB97M-V": {"on_each_member's_sign": {"agree": 25, "disagree": 0}, "on_each_pair's_order": {"agree": 285, "disagree": 5, "too_close_to_tell": 10}, "mean_difference": -0.172, "mean_absolute_difference_as_percent_of_the_mean_size": 2.1, "mean_absolute_difference_in_changes_between_members_as_percent_of_their_mean_size": 11.3}, "B2GP-PLYP-D3(BJ) against ωB97M-V": {"on_each_member's_sign": {"agree": 25, "disagree": 0}, "on_each_pair's_order": {"agree": 290, "disagree": 2, "too_close_to_tell": 8}, "mean_difference": -0.0384, "mean_absolute_difference_as_percent_of_the_mean_size": 0.8, "mean_absolute_difference_in_changes_between_members_as_percent_of_their_mean_size": 5.7}, "CCSD(T) against ωB97M-V": {"on_each_member's_sign": {"agree": 14, "disagree": 0}, "on_each_pair's_order": {"agree": 88, "disagree": 0, "too_close_to_tell": 3}, "mean_difference": 0.05, "mean_absolute_difference_as_percent_of_the_mean_size": 0.5, "mean_absolute_difference_in_changes_between_members_as_percent_of_their_mean_size": 3.4}}}, {"quantity": "the threshold at 0 K of dissociative attachment, with the electron on what remains, in eV", "methods_and_checks": ["A threshold is the least energy that an electron has to bring for the parts at rest, with no barrier or resonance calculated, and a negative one means that the step gives out energy. Single points in PySCF, in a triple-zeta basis with diffuse functions (quadruple zeta for CCSD(T)), on ωB97X-D3(BJ) structures, with a shared spin–orbit shift and, unless the value is vertical, zero-point energy. A member may never have been made. Each ion has the lowest form that any start reached. Other isomers weren't searched for, and may lie lower. Thresholds of attachment aren't checked against measurements."], "members": [{"member": "e⁻ + InCp3 → InCp2⁻ + Cp (X = Cp)", "ωB97M-V": -0.85, "PBE0-D3(BJ)": -0.82, "r²SCAN-D4": -0.84, "B2GP-PLYP-D3(BJ)": -0.83}, {"member": "e⁻ + In(allyl)3 → In(allyl)2⁻ + allyl (X = allyl, allyl)", "ωB97M-V": 0.06, "PBE0-D3(BJ)": -0.05, "r²SCAN-D4": -0.3, "B2GP-PLYP-D3(BJ)": 0.02}, {"member": "e⁻ + InH3 → InH2⁻ + H (X = H)", "ωB97M-V": 1.71, "PBE0-D3(BJ)": 1.59, "r²SCAN-D4": 1.62, "B2GP-PLYP-D3(BJ)": 1.63, "CCSD(T)": 1.63}, {"member": "e⁻ + InMe3 → InMe2⁻ + CH3 (X = Me)", "ωB97M-V": 1.5, "PBE0-D3(BJ)": 1.44, "r²SCAN-D4": 1.25, "B2GP-PLYP-D3(BJ)": 1.39, "CCSD(T)": 1.39}, {"member": "e⁻ + InEt3 → InEt2⁻ + C2H5 (X = Et)", "ωB97M-V": 1.19, "PBE0-D3(BJ)": 1.12, "r²SCAN-D4": 0.92, "B2GP-PLYP-D3(BJ)": 1.13, "CCSD(T)": 1.13}, {"member": "e⁻ + In(iPr)3 → In(iPr)2⁻ + iPr (X = iPr, isopropyl)", "ωB97M-V": 0.86, "PBE0-D3(BJ)": 0.77, "r²SCAN-D4": 0.56, "B2GP-PLYP-D3(BJ)": 0.83}, {"member": "e⁻ + In(tBu)3 → In(tBu)2⁻ + tBu (X = tBu, tert-butyl)", "ωB97M-V": 0.69, "PBE0-D3(BJ)": 0.55, "r²SCAN-D4": 0.34, "B2GP-PLYP-D3(BJ)": 0.68}, {"member": "e⁻ + In(CF3)3 → In(CF3)2⁻ + CF3 (X = CF3, trifluoromethyl)", "ωB97M-V": -0.42, "PBE0-D3(BJ)": -0.49, "r²SCAN-D4": -0.59, "B2GP-PLYP-D3(BJ)": -0.59}, {"member": "e⁻ + In(vinyl)3 → In(vinyl)2⁻ + C2H3 (X = vinyl, vinyl)", "ωB97M-V": 1.54, "PBE0-D3(BJ)": 1.49, "r²SCAN-D4": 1.29, "B2GP-PLYP-D3(BJ)": 1.53, "CCSD(T)": 1.5}, {"member": "e⁻ + In(SiH3)3 → In(SiH3)2⁻ + SiH3 (X = SiH3, silyl)", "ωB97M-V": 0.65, "PBE0-D3(BJ)": 0.58, "r²SCAN-D4": 0.46, "B2GP-PLYP-D3(BJ)": 0.64, "CCSD(T)": 0.54}, {"member": "e⁻ + InF3 → InF2⁻ + F (X = F)", "ωB97M-V": 1.19, "PBE0-D3(BJ)": 1.11, "r²SCAN-D4": 1.24, "B2GP-PLYP-D3(BJ)": 1.09, "CCSD(T)": 1.21}, {"member": "e⁻ + InCl3 → InCl2⁻ + Cl (X = Cl)", "ωB97M-V": 0.38, "PBE0-D3(BJ)": 0.38, "r²SCAN-D4": 0.4, "B2GP-PLYP-D3(BJ)": 0.25, "CCSD(T)": 0.32}, {"member": "e⁻ + InBr3 → InBr2⁻ + Br (X = Br)", "ωB97M-V": -0.2, "PBE0-D3(BJ)": -0.1, "r²SCAN-D4": -0.07, "B2GP-PLYP-D3(BJ)": -0.21, "CCSD(T)": -0.22}, {"member": "e⁻ + InI3 → InI2⁻ + I (X = I)", "ωB97M-V": -0.79, "PBE0-D3(BJ)": -0.65, "r²SCAN-D4": -0.68, "B2GP-PLYP-D3(BJ)": -0.7, "CCSD(T)": -0.79}, {"member": "e⁻ + In(NCO)3 → In(NCO)2⁻ + NCO (X = NCO, isocyanato)", "ωB97M-V": -0.02, "PBE0-D3(BJ)": 0.0, "r²SCAN-D4": -0.09, "B2GP-PLYP-D3(BJ)": 0.01}, {"member": "e⁻ + In(NH2)3 → In(NH2)2⁻ + NH2 (X = NH2, amido)", "ωB97M-V": 1.27, "PBE0-D3(BJ)": 1.2, "r²SCAN-D4": 1.05, "B2GP-PLYP-D3(BJ)": 1.18, "CCSD(T)": 1.21}, {"member": "e⁻ + In(NHMe)3 → In(NHMe)2⁻ + NHMe (X = NHMe, methylamido)", "ωB97M-V": 0.79, "PBE0-D3(BJ)": 0.7, "r²SCAN-D4": 0.51, "B2GP-PLYP-D3(BJ)": 0.78, "CCSD(T)": 0.8}, {"member": "e⁻ + In(NMe2)3 → In(NMe2)2⁻ + NMe2 (X = NMe2, dimethylamido)", "ωB97M-V": 0.32, "PBE0-D3(BJ)": 0.21, "r²SCAN-D4": 0.0, "B2GP-PLYP-D3(BJ)": 0.34}, {"member": "e⁻ + In(NEtMe)3 → In(NEtMe)2⁻ + NEtMe (X = NEtMe, ethylmethylamido)", "ωB97M-V": 0.38, "PBE0-D3(BJ)": 0.27, "r²SCAN-D4": 0.08, "B2GP-PLYP-D3(BJ)": 0.39}, {"member": "e⁻ + In(OH)3 → In(OH)2⁻ + OH (X = OH, hydroxo)", "ωB97M-V": 1.12, "PBE0-D3(BJ)": 1.07, "r²SCAN-D4": 1.05, "B2GP-PLYP-D3(BJ)": 1.07, "CCSD(T)": 1.14}, {"member": "e⁻ + In(OMe)3 → In(OMe)2⁻ + OCH3 (X = OMe, methoxo)", "ωB97M-V": 0.21, "PBE0-D3(BJ)": 0.12, "r²SCAN-D4": 0.08, "B2GP-PLYP-D3(BJ)": 0.27, "CCSD(T)": 0.34}, {"member": "e⁻ + In(OiPr)3 → In(OiPr)2⁻ + OiPr (X = OiPr, isopropoxo)", "ωB97M-V": 0.5, "PBE0-D3(BJ)": 0.39, "r²SCAN-D4": 0.38, "B2GP-PLYP-D3(BJ)": 0.55}, {"member": "e⁻ + In(SH)3 → In(SH)2⁻ + SH (X = SH, sulfanyl)", "ωB97M-V": 0.46, "PBE0-D3(BJ)": 0.47, "r²SCAN-D4": 0.41, "B2GP-PLYP-D3(BJ)": 0.38, "CCSD(T)": 0.38}, {"member": "e⁻ + In(O2CH)3 → In(O2CH)2⁻ + O2CH (X = O2CH, formato)", "ωB97M-V": 1.36, "PBE0-D3(BJ)": 1.12, "r²SCAN-D4": 1.12, "B2GP-PLYP-D3(BJ)": 1.37}, {"member": "e⁻ + In(OAc)3 → In(OAc)2⁻ + OAc (X = OAc, acetato)", "ωB97M-V": 1.61, "PBE0-D3(BJ)": 1.35, "r²SCAN-D4": 1.31, "B2GP-PLYP-D3(BJ)": 1.45}], "agreement": {"margin": 0.05, "all methods": {"on_each_member's_sign": {"agree": 22, "disagree": 1, "too_close_to_tell": 2}, "on_each_pair's_order": {"agree": 262, "disagree": 14, "too_close_to_tell": 24}}, "PBE0-D3(BJ) against ωB97M-V": {"on_each_member's_sign": {"agree": 23, "disagree": 0, "too_close_to_tell": 2}, "on_each_pair's_order": {"agree": 284, "disagree": 3, "too_close_to_tell": 13}, "mean_difference": -0.0676, "mean_absolute_difference_as_percent_of_the_mean_size": 11.4, "mean_absolute_difference_in_changes_between_members_as_percent_of_their_mean_size": 11.1}, "r²SCAN-D4 against ωB97M-V": {"on_each_member's_sign": {"agree": 22, "disagree": 1, "too_close_to_tell": 2}, "on_each_pair's_order": {"agree": 275, "disagree": 8, "too_close_to_tell": 17}, "mean_difference": -0.16, "mean_absolute_difference_as_percent_of_the_mean_size": 23.2, "mean_absolute_difference_in_changes_between_members_as_percent_of_their_mean_size": 19.9}, "B2GP-PLYP-D3(BJ) against ωB97M-V": {"on_each_member's_sign": {"agree": 23, "disagree": 0, "too_close_to_tell": 2}, "on_each_pair's_order": {"agree": 284, "disagree": 2, "too_close_to_tell": 14}, "mean_difference": -0.0344, "mean_absolute_difference_as_percent_of_the_mean_size": 7.2, "mean_absolute_difference_in_changes_between_members_as_percent_of_their_mean_size": 9.2}, "CCSD(T) against ωB97M-V": {"on_each_member's_sign": {"agree": 14, "disagree": 0}, "on_each_pair's_order": {"agree": 85, "disagree": 0, "too_close_to_tell": 6}, "mean_difference": -0.0314, "mean_absolute_difference_as_percent_of_the_mean_size": 6.2, "mean_absolute_difference_in_changes_between_members_as_percent_of_their_mean_size": 8.7}}}]}